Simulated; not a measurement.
{"formula": "Ba2S3", "space_group": "I4_1md", "property": "Pockels effect", "method": {"name": "r²SCAN perturbation theory for χ⁽²⁾, the Raman tensors and the Born charges, and r²SCAN+rVV10 finite displacements for the vibrations at Γ, in a clamped cell at 0 K and at low optical frequency", "program": "The DFT code, with our own scripts for combining those by Veithen, Gonze and Ghosez's formula", "known_error": "In our tests on ten bulk crystals with gaps over 1.5 eV in r²SCAN, a main entry was typically 16% from the measured one and 0.6 to 1.3 times it, but three or four times off against films of AlN and GaN, and other entries were rougher."}, "notes": ["r is in Voigt's notation, with x, y and z along a, b and c. Symmetry gives the entries that aren't listed, and all change sign in the inverted crystal.", "Each largest value is over all polarisations of the light and directions of the field. The field's sense, which isn't given, is the one that makes r positive, and its parts' signs follow that.", "A field E changes the refractive index n by −n³rE/2.", "The remaining notes are on the crystal's structure and ground state.", "The gap in r²SCAN+rVV10 is typically 20 to 30% too narrow, by our tests."], "values": {"largest_r_pm_per_V": 4.88, "largest_n3r_pm_per_V": 50.2, "largest_n3r_over_the_permittivity_along_the_field_pm_per_V": 5.05, "of_the_largest_r": {"light_polarised": "along c", "field": "along c", "electrons_part_pm_per_V": 4.02, "ions_part_pm_per_V": 0.86, "clamped_permittivity_along_the_field": 9.93, "vibrations_that_give_most": [{"frequency_cm-1": 161, "part_pm_per_V": 0.59, "kinetic_energy": "75% on S and 25% on Ba"}, {"frequency_cm-1": 99, "part_pm_per_V": 0.19, "kinetic_energy": "97% on Ba"}, {"frequency_cm-1": 195, "part_pm_per_V": 0.11, "kinetic_energy": "96% on S"}]}, "r_pm_per_V": {"r33": -4.88, "r51": 1.24, "r13": 0.26}, "electrons_parts_pm_per_V": {"r33": -4.02, "r51": -0.37, "r13": -0.35}, "ions_parts_pm_per_V": {"r33": -0.86, "r51": 1.61, "r13": 0.61}, "refractive_indices_for_light_polarised": {"across c": 2.232, "along c": 2.174}}, "structure": {"cell": {"a": 5.949, "c": 16.089}, "sites": [["Ba", "4a", 0, 0, 0], ["Ba", "4a", 0, 0, 0.4003], ["S", "4a", 0, 0, 0.1978], ["S", "8b", 0, 0.3227, 0.8376]], "relaxed_in": "r²SCAN+rVV10", "starting_structure": "a calculated one from the Materials Project"}, "ground_state": {"method": "r²SCAN+rVV10", "program": "dft", "energy_above_hull_meV_per_atom": 39, "magnetic_order": "none"}, "notes_on_the_results": {"notes": ["The electrons' response keeps r²SCAN's own gap, which is about 1.8 eV on its k-mesh, though a mesh can miss the band edges. The cell is clamped, as above its acoustic resonances, so the part that a piezoelectric strain adds is left out.", "The product n³r is largest for about the same light and field as r.", "The ratio of n³r to the clamped permittivity along the field is largest for about the same light and field as r."]}, "run_times": {"this_property": ["r²SCAN DFPT Raman tensors and χ⁽²⁾ with their ground state (10 atoms, 4×4×4 k-mesh, 6×6×6 k-mesh for the density and further k-points of its own for the field's response): 87 s on 16 vCPUs (AMD EPYC).", "r²SCAN+rVV10 finite-difference Γ-point phonons with their ground state (10 atoms, 75 k-points): 43 s on 16 vCPUs (AMD EPYC).", "r²SCAN DFPT permittivity and Born charges with their ground state (10 atoms, 75 k-points, further k-points of its own for the field's response): 19 s on 16 vCPUs (AMD EPYC).", "Together these used 40 vCPU-minutes."]}}